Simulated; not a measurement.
{"formula": "TaS3", "space_group": "P2_1/m", "property": "electric field gradients and quadrupole couplings", "method": {"name": "r²SCAN+rVV10", "program": "dft", "known_error": "In our tests on 74 crystals, 83 quadrupole couplings of various elements lay typically 10% from the measured ones, and within 25% four times in five, though small ones can be far off."}, "notes": ["The gradients are for atoms at rest. Vzz is the tensor's principal value of largest size. A coupling is the size of eQVzz/h, for the isotope's tabulated quadrupole moment Q (Stone, IAEA, INDC(NDS)-0833, 2021). A site's number counts its element's sites in the structure's order.", "Spin–orbit coupling is left out, which can move the gradients at and beside Ta. In our tests it moved some heavy elements' by next to nothing, and Bi's in Bi₂Se₃ by over half.", "The remaining notes are on the crystal's structure and ground state.", "A crystal with this formula and space group has been made, but this one began from another, predicted structure, and needn't have the same arrangement of atoms."], "caution": "Some of these results are doubtful; see the notes after them.", "values": {"sites": {"Ta": {"Vzz_1e21_V_per_m2": 12.8, "asymmetry": 0.5, "isotope": "181Ta", "quadrupole_coupling_size_MHz": 979, "highest_NQR_line_MHz": 204}, "S1": {"Vzz_1e21_V_per_m2": 12.7, "asymmetry": 0.3, "Vzz_axis": "along a (towards a neighbouring S)", "isotope": "33S", "quadrupole_coupling_size_MHz": 21.3, "highest_NQR_line_MHz": 10.8}, "S2": {"Vzz_1e21_V_per_m2": 12.6, "asymmetry": 0.29, "Vzz_axis": "along a (towards a neighbouring S)", "isotope": "33S", "quadrupole_coupling_size_MHz": 21.2, "highest_NQR_line_MHz": 10.7}, "S3": {"Vzz_1e21_V_per_m2": -2.41, "asymmetry": 0.77, "Vzz_axis": "along b", "isotope": "33S", "quadrupole_coupling_size_MHz": 4.05, "highest_NQR_line_MHz": 2.21}}}, "structure": {"cell": {"a": 4.934, "b": 3.342, "c": 8.842, "beta": 97.86}, "sites": [["Ta", "2e", 0.2087, 0.25, 0.3314], ["S", "2e", 0.0757, 0.25, 0.8271], ["S", "2e", 0.585, 0.25, 0.8277], ["S", "2e", 0.7387, 0.25, 0.4538]], "relaxed_in": "r²SCAN+rVV10", "starting_structure": "a calculated one from the Alexandria database"}, "ground_state": {"method": "r²SCAN+rVV10", "program": "dft", "energy_above_hull_meV_per_atom": 46, "magnetic_order": "none"}, "notes_on_the_results": {"notes": ["By Löwdin's projections, S1's p orbital along the axis of Vzz holds 1.22 electrons, and the two across it 1.53 each on average; S2's p orbital along the axis of Vzz holds 1.22 electrons, and the two across it 1.53 each on average; S3's p orbital along the axis of Vzz holds 1.52 electrons, and the two across it 1.50 each on average. These counts move charge from anions to cations, so they compare only between sites with like neighbours, and to about 0.03 electron. In our tests such counts followed large changes of a gradient, but not always those of about 10%.", "At Ta, a coarser mesh of k-points may change the gradient by up to a quarter, or by 0.04 × 10²¹ V/m² where it is small.", "The remaining notes are on the crystal's structure and ground state.", "The crystal lies 46 meV per atom above another structure of this formula, a measured one (COD 4514335) in space group P2_1/m too but with its atoms arranged differently."]}, "run_times": {"this_property": ["r²SCAN+rVV10 single point with electric field gradients, 2 runs (8 atoms): 14 s (1,300 k-points) and 18 s (2,800 k-points) on 16 vCPUs (AMD EPYC).", "r²SCAN+rVV10 single point (8 atoms, 648 k-points): 10 s on 16 vCPUs (AMD EPYC).", "Together these used 11 vCPU-minutes."]}}